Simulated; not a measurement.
{"film": "amorphous In–Zn oxide (In:Zn = 2:1)", "defect": "an oxygen vacancy", "series": "Oxygen vacancies in amorphous In–Zn oxide (In:Zn = 2:1), from site to site", "method": "Plane-wave PAW DFT in our DFT code, at the one k-point (¼, ¼, ¼) and at the film's own fixed lattice. r²SCAN found the structures, with the middle of a smooth cutoff at 330 eV in the searches and then at 540 eV. HSE06, DD-PBE0 and HISS are single points at those structures, at 510 eV. DD-PBE0 has 1/ε∞ = 0.246 of exact exchange, by the film's calculated ε∞, and HISS is a double range-separated hybrid. An even number of electrons was relaxed without spin, and then tested for a lower magnetic state in r²SCAN, but in the hybrids only at saddles with a narrow gap. \"HSE06, relaxed\" is no single point, but has each structure converged again in HSE06. At each charge DFT relaxed starting structures about the site, and for a full shell that stayed there a learned potential proposed more. The lowest form at the site was taken, which needn't be the lowest in the cell. Where hops were searched, it then settled, step by step, into any lower minimum that it reaches with its electrons kept, either over less than 0.2 eV or, if that minimum is no hop away, by a way no higher than its lowest hop. Values are for the settled form unless they say otherwise. A vacancy lies at that O site of the perfect film which is left over when all O are matched to those by the least movement, so it can move while trapped electrons stay on some of the same metals. An ionised one often settles at another site, and its main level then includes that move. Annealing, which wasn't done, would let an ionised one find lower sites and the glass close up further about it, and so raise its levels. A formation energy has the Fermi level at the conduction edge, counts O from ½O₂ and H from ½H₂ at rest, and has Kumagai and Oba's correction for a charge's images. A level (q/q′) is the Fermi level at which those charges tie. Levels are counted from the same method's conduction edge in the perfect cell, with its atoms at rest, so a negative one is in the gap and a positive one in the band. That edge is at Γ, from a 2×2×2 mesh. Electrons that spread over more than a quarter of the atoms are the band's, and give no value. Atoms' shares and charges, lengths and harmonic wavenumbers are r²SCAN's. A free energy adds the ideal gas and three modes for each atom that comes or goes, and no other change in the film's vibrations or edges. To see whether the glass itself had relaxed, each full shell's form was undone, with any missing O put back in the best of up to 25 holes. A form one hop away wasn't, and may include such a gain. It's the end of one of the lowest few hops, and others may end lower. In, Ga and Zn count as bonded to O within 2.65, 2.35 and 2.5 Å, and to H within 2.45, 2.2 and 2.25. A bond to O is broken or made if it passes that by 0.15 Å on both sides. Coordinates are in Å from the O, the vacant site, the H or the middle of two H.", "film's_making": "The film is modelled by 8 cubic, periodic and stoichiometric cells of 168 atoms, with no surface and no hydrogen of their own. A learned potential cooled each from a melt, at 30 K/ps from 1,900 to 700 K, at no pressure. Most compositions were cooled more slowly, but those like this one then tend to crystallise. r²SCAN relaxed the cells to zero pressure, though a cube keeps a shear stress of about 1 GPa, and aged them: it put a vacancy (neutral, and +2) or a proton at each O, or a hydride beside each metal atom, relaxed, undid that and relaxed again, and kept any form that was over 0.04 eV lower with no O–O or metal–metal bond. A wider search can still find lower ones. A sputtered or ALD film isn't made so, and its structure may differ.", "known_errors": "At 34 sites r²SCAN's search was repeated with twice the effort and another seed. Of their 60 forms, 49 kept their energy within 0.05 eV. Seven came out lower, by up to 0.4 eV (about 30% of r²SCAN's gap), and four higher, by up to 0.75. Forms in five compositions were relaxed again in cells eight times as large, in r²SCAN at the lower cutoff and with no new search. Some bare vacancies then gave their electrons to the band, and fell by 0.4 to 1.5 eV (30% of r²SCAN's gap or more), so the small cell can hold forms that a film wouldn't. They were all three neutral ones whose filled level lay within 0.3 eV of the conduction edge, three of 13 from there to 0.7, and seven of nine at +1 within 0.6, but none of 13 deeper forms. With electrons kept at the defect, 39 levels moved by 0.05 eV (root mean square; 4% of that gap), and 81 formation energies by 0.06, but 20 others, in which more than five atoms move over 0.5 Å, by 0.18 (15%). At the same structures, 16 r²SCAN levels differed in VASP by 0.04 eV, and 40 formation energies by 0.07 (root mean squares; 3 and 5% of the gap). From each method's conduction edge, 29 levels lay on average 0.57 eV higher in r²SCAN than in the RPA with G₀W₀'s edge, and 0.40 higher in HSE06 (19 and 14% of G₀W₀'s gap). DD-PBE0's and HISS's differed from the RPA's by 2 and 5% of it (root mean squares), though their gaps are 17% wider. Where the ionised vacancy barely stays at its site, how far it settles depends on the search. ", "lab_check": "We found no measured thermodynamic level or formation energy of this defect in an amorphous film, so those and their trends with composition are unchecked. In crystalline ZnO, each method makes the vacancy deep, with no stable +1 charge, as is observed. Its filled level's depth there was 32% (1.0 eV) less than its absorption peak's energy in HSE06, which misses our bar of 0.8 eV, and 9 to 11% less in DD-PBE0 and HISS. With no bar set, 53 neutral vacancies' filled levels in amorphous InGaZnO₄ were compared with the mean optical depths of states in two sorts of transistor, which were put down to vacancies only by comparison with DFT. On average HSE06's were 17 and 31% too shallow, DD-PBE0's 36 and 13% too deep, and HISS's within 15%. HSE06's gap of amorphous InGaZnO₄ is 21% under measured ones, and DD-PBE0's and HISS's are 8 to 9% over.", "cell": {"atoms": "In48 Zn24 O96", "side_Å": 13.0, "film's_density_g/cm³": 6.48}, "site": "cell 2, site 93 (In4), an O that was chosen at random, apart from its cell's others", "that_O_in_the_perfect_film": {"its_metals_(and_how_many_O_each_has)": "In at 2.13 Å (6 O), In at 2.17 Å (5 O), In at 2.18 Å (5 O), In at 2.24 Å (5 O)", "Bader_charge_e": -1.29, "electron's_potential_energy_over_the_mean_at_O_eV": 0.03, "atoms_within_3.5_Å_xyz": "O 0.00 0.00 0.00; In -1.60 -0.60 1.28; In 1.53 1.05 1.13; In -0.21 1.48 -1.59; In 0.29 -2.09 -0.74; O 0.24 2.61 0.15; O -0.49 -2.39 1.16; O -2.05 0.51 -1.97; O 2.31 -1.81 -0.78; O 1.44 0.68 -2.61; O -0.33 0.05 3.09; O 2.42 -0.79 1.91; O -0.63 -1.78 -2.64; O -2.80 1.14 1.34; O 3.11 1.40 -0.11; O -3.27 -1.16 -0.40"}, "cell's_gap_eV": {"r²SCAN": 0.71, "HSE06": 1.81, "DD-PBE0": 2.46, "HISS": 2.69, "HSE06, relaxed": 1.94}, "calculated_static_permittivity_in_the_correction": 14.2, "charges": [{"charge": "+2", "starting_structures": "28, of which 2 went to another place or bonding", "has_settled_at_another_O_site": {"its_metals_(and_how_many_O_each_has)": "In at 2.12 Å (5 O), In at 2.16 Å (6 O), In at 2.18 Å (5 O), In at 2.24 Å (5 O)", "Bader_charge_e": -1.28, "electron's_potential_energy_over_the_mean_at_O_eV": -0.29}, "from_the_chosen_site_Å": 2.62, "film's_change": {"furthest_move": "O by 2.15 Å", "move_over_0.5_Å": "13 O, 2 Zn and 1 In", "bonds_broken": "8 In–O and 3 Zn–O", "bonds_made": "11 In–O and 4 Zn–O"}, "atoms_within_3.5_Å_xyz": "O -0.50 -1.35 0.40; O -1.09 1.21 -0.65; In -0.49 -0.74 -1.67; O 1.27 0.98 1.18; In -1.82 0.31 1.15; In 1.47 -1.25 1.20; In 0.82 2.15 -0.43; O 2.57 -1.11 -0.48; O -2.61 -0.82 -1.89; O -1.17 0.75 3.04; O 0.69 -2.45 -2.22; O -0.12 0.37 -3.36", "formation_energy_eV": {"r²SCAN": 1.35, "HSE06": 1.36, "DD-PBE0": 1.95, "HISS": 2.32, "HSE06, relaxed": 1.47}, "of_which_the_images'_correction_in_r²SCAN_eV": 0.37, "formation_energy_at_the_chosen_site,_before_it_settles_eV": {"r²SCAN": 1.6, "HSE06": 1.65, "DD-PBE0": 2.23, "HISS": 2.57, "HSE06, relaxed": 1.81}}, {"charge": "+1", "starting_structures": "1, of which 1 gave electrons to the conduction band", "no_form": "r²SCAN found none here, and the hybrids weren't tried."}, {"charge": "0", "starting_structures": "55, of which 50 gave electrons to the conduction band and 5 went to another place or bonding", "no_form": "r²SCAN found none here, and the hybrids weren't tried."}], "level_(+2/0)_from_the_conduction_edge_eV": "None was found: in r²SCAN no starting structure held further electrons at the defect while that stayed at its site, so there it's a shallow donor.", "notes": ["At charge +2, it settled further once its search was pooled with another in this cell.", "At charge +2, the film doesn't go back once the defect is undone, but in r²SCAN stays 0.44 eV over where it began.", "HSE06's relaxation of the perfect film moved an atom by 0.8 Å, so its formation energies may include a change of the film's own."], "note_on_the_runs": "A run of rough relaxations has up to four, with the time of all and the steps of the longest.", "run_times": ["rough r²SCAN relaxations of a search, in our DFT code, 40 runs (167 to 168 atoms): 47 to 2,086 s each on 4 vCPUs (AMD EPYC, AMD EPYC 9755, Intel Xeon).", "relaxations with a learned potential, and not DFT (167 atoms): 7 s on one shared H100.", "rough r²SCAN relaxations of a search, in our DFT code, 6 runs (168 atoms): 372 to 504 s each on 8 vCPUs (AMD EPYC).", "r²SCAN relaxation and single point, in our DFT code, 4 runs (167 to 168 atoms): 144 to 303 s each on 8 vCPUs (AMD EPYC, AMD EPYC 9755).", "single points in HSE06, DD-PBE0, HISS, with the search for lower states, in our DFT code (167 atoms): 48 s on one H100.", "HSE06 relaxation and single point, in our DFT code (167 atoms): 29 s on one H100.", "single points in HSE06, DD-PBE0, HISS, with the search for lower states, in our DFT code, 2 runs (167 to 168 atoms): 39 to 50 s each on one H200.", "HSE06 relaxation and single point, in our DFT code, 2 runs (167 to 168 atoms): 22 to 26 s each on one H200.", "the molecule O₂ in each method, in our DFT code (2 atoms): 246 s on 8 vCPUs (AMD EPYC).", "r²SCAN force constants by finite differences, in our DFT code (168 atoms): 160 s on 8 vCPUs (AMD EPYC).", "single points in r²SCAN, HSE06, DD-PBE0, HISS, with the search for lower states, in our DFT code (168 atoms): 145 s on one H200.", "single points in HSE06, with the search for lower states, in our DFT code (168 atoms): 40 s on one H200."]}